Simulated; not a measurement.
{"formula": "Na2MnNpTe4", "space_group": "P2/m", "property": "orbital make-up of the electronic states", "method": {"name": "r²SCAN+rVV10, with Löwdin's projections of the states", "program": "our DFT code", "known_error": "In our tests on 61 crystals, our DFT code and VASP agreed within 0.05 eV on a centre and 1 point on a share nine times in ten, but another choice of orbitals often changes a share by 10 to 60% of itself, and typically moves a centre by 0.1 eV, or by 0.3 for an early metal's d and 0.7 for a metal's p."}, "notes": ["Our DFT code projects the states on free atoms' orbitals, made orthogonal by Löwdin's method, and our own script averages over energy, so counts and shares are approximate.", "A shell's centre is the mean energy of the middle 80% of its filled states, over all its element's atoms, and its marks are the means around their 10% and 90% points. Its count includes its share of the bonds, so a formally empty shell has one too.", "Energies are from the Fermi level, and states are counted down to −12 eV, or −17 for Np 6d, Te 5s and Te 5p. A shell may have gaps between its marks, so its centre is a mean and needn't be a level. Weight in a distant band can pull a mark far out, and the centre too.", "In reality the 5f states of Np are much changed by spin–orbit coupling and by correlation, which are left out, so their figures are only a rough guide.", "Densities of states are of both spins, and are converged to about 5%, except beside narrow peaks and in dips. Those at the Fermi level are averaged over about 0.1 eV, so beside a steep edge they take in its tail.", "The rest of the states lies in shells that aren't named, such as most elements' outer s, or in no orbital, as between the atoms. Most metals' empty p shells aren't projected on, so their neighbours' counts and shares take in part of that weight.", "The d shell of Np is wide enough to take in part of the neighbours' states, so its weight in the filled states and at the Fermi level can be too high.", "These states are calculated without spin–orbit coupling, which would split Te 5p.", "The remaining notes are on the crystal's structure and ground state.", "A partly filled 5f shell has several states in r²SCAN, and a calculation can end in one that is up to 0.1 eV per atom above the lowest, with another gap and another ranking of the magnetic orders. In our tests, r²SCAN's volumes for metals with moments on uranium, plutonium or americium ran from 6% too small to 15% too large.", "The ground state's moments on neptunium are the spins alone, without the orbital moments that spin–orbit coupling brings. The real moments on neptunium, and their order, may be quite different, and in many such metals they vanish.", "DFT can miss strong correlation in the 5f bands of neptunium, so the real states at the Fermi level may be quite different.", "r²SCAN+rVV10 can give a metal moments that are too large, or that the real one lacks, and can choose the wrong order."], "caution": "The crystal's structure or ground state is in some doubt; see the notes after the results.", "structure": {"cell": {"a": 7.586, "b": 4.271, "c": 7.822, "beta": 108.93}, "sites": [["Na", "1a", 0, 0, 0], ["Na", "1e", 0.5, 0.5, 0], ["Mn", "1f", 0, 0.5, 0.5], ["Np", "1g", 0.5, 0, 0.5], ["Te", "2m", 0.2166, 0, 0.7119], ["Te", "2n", 0.2486, 0.5, 0.2592]], "relaxed_in": "r²SCAN+rVV10", "starting_structure": "a calculated one from the Alexandria database"}, "values": {"filled_shells": {"Mn 3d": {"electrons_per_atom": 5.3, "centre_eV": -3.47, "lower_mark_eV": -4.0, "upper_mark_eV": -1.8}, "Np 6d": {"electrons_per_atom": 2.2, "centre_eV": null, "lower_mark_eV": null, "upper_mark_eV": -1.2}, "Np 5f": {"electrons_per_atom": 4.1, "centre_eV": -0.84, "lower_mark_eV": -1.7, "upper_mark_eV": -0.3}, "Te 5s": {"electrons_per_atom": 1.8, "centre_eV": -10.61, "lower_mark_eV": -11.1, "upper_mark_eV": -9.4}, "Te 5p": {"electrons_per_atom": 4.7, "centre_eV": -2.18, "lower_mark_eV": -3.7, "upper_mark_eV": -0.8}}, "states_at_the_fermi_level_per_eV_per_atom": 0.35, "mean_states_per_eV_per_atom_in_ranges_from_the_fermi_level": {"−1.5 to 0 eV": 0.81, "−0.3 to 0 eV": 0.4, "0 to 0.3 eV": 0.32, "0 to 1.5 eV": 0.31}, "shares_at_the_fermi_level_percent": {"Te 5p": 59, "Np 5f": 25, "Mn 3d": 8, "Np 6d": 5, "Te 5s": 1, "the rest": 3}, "states_at_the_fermi_level_per_eV_per_atom_of_its_element": {"Mn 3d": 0.22, "Np 6d": 0.13, "Np 5f": 0.72, "Te 5s": 0.006, "Te 5p": 0.42}}, "ground_state": {"method": "r²SCAN+rVV10", "program": "our DFT code", "energy_above_hull_meV_per_atom": 47, "magnetic_order": "ferromagnetic"}, "notes_on_the_results": {"notes": ["Part of Np 6d lies far down, among the s bands, which pull its lower mark down to −10.6 eV, and can pull its centre too, which comes out at −3.40 eV, so neither is given as a value.", "Within 1.5 eV of the Fermi level the density of states, per eV and atom and averaged over about 0.1 eV, is highest (1.34) at +1.35 eV. Unaveraged, it is under 0.002, as in a gap or a very light band, from about +0.78 to +1.23 eV.", "The remaining notes are on the crystal's structure and ground state.", "The gap depends on the magnetic order: on the k-points of the final runs in r²SCAN+rVV10, an order with opposed spins at +9.8 meV per Mn or Np atom has a gap of about 0.3 eV, where the given order has none."]}, "run_times": {"this_property": ["Our DFT code, r²SCAN+rVV10 single point with density of states (8 atoms, 200 k-points, 1,215-point k-mesh for the density of states, spin-polarised): 2.9 min on 16 vCPUs (Intel Xeon)."]}}